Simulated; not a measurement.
{"formula": "LaAg2Au2", "space_group": "I4/mmm", "property": "Mössbauer parameters", "of": {"nucleus": "197Au"}, "method": {"name": "r²SCAN", "program": "dft", "known_error": "Those of linear gold(I) were 11 to 38% too small, and those of square-planar gold(III) up to 1.9 mm/s off, most of all where the measured one is near zero."}, "notes": ["Spin–orbit coupling is left out, which can move the gradients at and beside Au. In our tests it moved some heavy elements' by next to nothing, and Bi's in Bi₂Se₃ by over half.", "The line was fitted to shifts from −1.47 to +2.45 mm/s, so one outside that range may be further off."], "values": {"sites": {"Au": {"isomer_shift_mm_per_s": null, "quadrupole_splitting_mm_per_s": -3.03, "Vzz_1e21_V_per_m2": -28.6, "asymmetry": 0, "Vzz_axis": "along c (towards a neighbouring Au)"}}}, "structure": {"cell": {"a": 4.074, "c": 13.339}, "sites": [["La", "2a", 0, 0, 0], ["Ag", "4d", 0, 0.5, 0.25], ["Au", "4e", 0, 0, 0.3961]], "relaxed_in": "r²SCAN", "starting_structure": "a calculated one from the Alexandria database"}, "ground_state": {"method": "r²SCAN", "program": "dft", "energy_above_hull_meV_per_atom": 47, "magnetic_order": "none"}, "notes_on_the_results": {"notes": ["The parameters are for atoms at rest. Velocities are for the γ ray of 77.3 keV. The splitting has the sign of eQVzz, for the ground level's tabulated quadrupole moment Q of +547 mb (Stone, IAEA, INDC(NDS)-0833, 2021).", "At Au the isomer shift comes out as +5.24 mm/s.", "By Löwdin's projections in the DFT code, Au's d orbitals hold 9.67 electrons, and dxy + dx²−y² − (dxz + dyz)/2 − dz² is −0.01, with z along the axis of Vzz. These counts move charge from anions to cations, so they compare only between sites with like neighbours, and to about 0.03 electron. A positive imbalance makes Vzz more positive, but uneven p orbitals, which aren't counted, often outweigh it.", "The isomer shift is against a source in Pt, from the density at the nucleus by a straight line that is fitted to the measured shifts of 12 sites. It misses those by nearly a fifth of their range, so the shift isn't given as a value."]}, "run_times": {"this_property": ["r²SCAN single point with electric field gradients (5 atoms, 3,888 k-points): 69 s on 4 vCPUs (Intel Xeon).", "r²SCAN single point with electric field gradients on a coarser k-mesh as a check (5 atoms, 1,728 k-points): 18 s on 4 vCPUs (Intel Xeon).", "r²SCAN single point (5 atoms, 800 k-points): 12 s on 4 vCPUs (AMD EPYC).", "Together these used 6.6 vCPU-minutes."]}}